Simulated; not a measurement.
{"formula": "BaAl2Ge2O8", "space_group": "C2/c", "property": "orbital make-up of the electronic states", "method": {"name": "r²SCAN, with Löwdin's projections of the states", "program": "our DFT code", "known_error": "In our tests on 61 crystals, our DFT code and VASP agreed within 0.05 eV on a centre and 1 point on a share nine times in ten, but another choice of orbitals often changes a share by 10 to 60% of itself, and typically moves a centre by 0.1 eV, or by 0.3 for an early metal's d and 0.7 for a metal's p."}, "notes": ["Our DFT code projects the states on free atoms' orbitals, made orthogonal by Löwdin's method, and our own script averages over energy, so counts and shares are approximate.", "A shell's centre is the mean energy of the middle 80% of its filled states, over all its element's atoms, and its marks are the means around their 10% and 90% points. Its count includes its share of the bonds, so a formally empty shell has one too.", "What a shell has below the lowest energy that is counted, as in the 2s bands of N, O and F, is left out, so its count can be short.", "Energies are from the valence-band top, and states are counted down to −12 eV, or −17 for Ba 5p and Ge 4s. A shell may have gaps between its marks, so its centre is a mean and needn't be a level. Weight in a distant band can pull a mark far out, and the centre too.", "The shares of the highest filled and the lowest empty state are means over any states that are degenerate with them. Those within 0.3 eV can differ, since a flatter band nearby can outweigh that state.", "The empty d shell of Ba is projected on for the shares, and not for the counts.", "The d shell of Ba is wide enough to take in part of the neighbours' states, so its weight in the filled states can be too high.", "These states are calculated without spin–orbit coupling, which would split Ba 5p.", "The remaining notes are on the crystal's structure and ground state.", "A real form can lie above another if it is made at high pressure or temperature. DFT can also misrank two forms, as r²SCAN puts rutile above anatase, and hcp Co above bcc.", "The gap in r²SCAN is typically 20 to 30% too narrow, by our tests."], "caution": "Some of these results are doubtful; see the notes after them.", "values": {"filled_shells": {"Ba 5p": {"electrons_per_atom": 5.9, "centre_eV": -9.94, "lower_mark_eV": -10.0, "upper_mark_eV": -9.4}, "Al 3p": {"electrons_per_atom": 0.7, "centre_eV": -2.76, "lower_mark_eV": -5.3, "upper_mark_eV": -1.1}, "Ge 4s": {"electrons_per_atom": 0.5, "centre_eV": -6.78, "lower_mark_eV": -7.3, "upper_mark_eV": -5.3}, "Ge 4p": {"electrons_per_atom": 1.0, "centre_eV": -3.55, "lower_mark_eV": -4.8, "upper_mark_eV": -1.8}, "O 2p": {"electrons_per_atom": 5.2, "centre_eV": -1.81, "lower_mark_eV": -5.0, "upper_mark_eV": -0.3}}, "shares_within_0.3_eV_of_the_valence_band_top_percent": {"O 2p": 97, "Ba 5d": 1, "the rest": 1}, "shares_within_0.3_eV_of_the_conduction_band_bottom_percent": {"Ge 4s": 14, "O 2p": 8, "Al 3p": 2, "Ge 4p": 2, "Ba 5d": 1, "the rest": 74}, "shares_of_the_highest_filled_state_percent": {"O 2p": 99, "the rest": 1}, "shares_of_the_lowest_empty_state_percent": {"Ge 4s": 13, "O 2p": 6, "Ge 4p": 1, "Al 3p": 1, "the rest": 79}}, "structure": {"cell": {"a": 13.64, "b": 13.405, "c": 8.829, "beta": 100.95}, "sites": [["Ba", "8f", 0.1843, 0.2497, 0.2112], ["Al", "8f", 0.0769, 0.1308, 0.5255], ["Al", "8f", 0.1367, 0.4305, 0.8914], ["Ge", "8f", 0.0769, 0.3677, 0.5228], ["Ge", "8f", 0.1389, 0.0693, 0.8946], ["O", "8f", 0.0518, 0.3742, 0.9916], ["O", "8f", 0.0524, 0.1238, 0.9919], ["O", "8f", 0.1053, 0.2489, 0.4606], ["O", "8f", 0.1226, 0.4408, 0.3889], ["O", "8f", 0.1267, 0.059, 0.3921], ["O", "8f", 0.142, 0.1192, 0.7142], ["O", "8f", 0.1425, 0.3809, 0.7107], ["O", "8f", 0.249, 0.3826, 0.9987]], "relaxed_in": "r²SCAN", "starting_structure": "a measured one from the Crystallography Open Database"}, "ground_state": {"method": "r²SCAN", "program": "our DFT code", "energy_above_hull_meV_per_atom": 8, "magnetic_order": "none"}, "notes_on_the_results": {"notes": ["The highest energy at which Ba 5p holds most of the states is −9.84 eV, and the next band begins 2.20 eV above that.", "The rest of the states lies in shells that aren't named, such as most elements' outer s, or in no orbital, as between the atoms. At the conduction-band bottom it is so large that the named shells are a poor description. Most metals' empty p shells aren't projected on, so their neighbours' counts and shares take in part of that weight.", "The remaining notes are on the crystal's structure and ground state.", "The crystal lies 8 meV per atom above another structure of this formula, one built by analogy with a form of BaAl₂Si₂O₈, in space group P2_1/c."]}, "run_times": {"this_property": ["Our DFT code, r²SCAN single point with density of states, 2 runs (52 atoms, 3×3×3 k-mesh, 252-point k-mesh for the density of states): 2.2 to 2.4 min each on 16 vCPUs (AMD EPYC).", "Of these, the runs added for the analysis of the shells (methods run: r²SCAN) used 35 vCPU-minutes.", "Of these, the runs added for the analysis of the band edges (methods run: r²SCAN) used 39 vCPU-minutes.", "A calculation may also rest on runs that weren't added for it."]}}